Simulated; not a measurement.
{"formula": "Y2VRu5Si2", "space_group": "P4/mbm", "property": "relaxed structure and formation energy", "method": {"name": "r²SCAN", "program": "dft", "known_error": "On alloys and other crystals with few anions or none in our tests, it missed measured formation enthalpies by 0.05 eV per atom and volumes by 1.5% on average. Its competing phases and elements may have used any of our builds. Put on one zero, their energies agreed within 0.13 meV per atom in nine of ten, but about one magnetic run in fifty ended in another state."}, "notes": ["A learned potential took the relaxation's first steps, and DFT finished it. No distortion of lower symmetry was looked for, except any that an order of spins or orbitals brings, so the crystal may be unstable against one.", "The hull is built from a list of measured and predicted phases of these elements, in the same method. Most of those were relaxed by a learned potential and then loosely by DFT, which in a few left the potential's cell as it was.", "In our tests the cohesive energies of 22 transition metals missed by 0.4 eV per atom on average, and a compound carries its elements' errors in proportion.", "The states at the Fermi level are averaged over about 0.1 eV.", "A label such as Ru1 counts that element's sites, in the structure's order.", "Our list of phases has no other structure of this formula, so none was compared."], "structure": {"cell": {"a": 9.929, "c": 3.17}, "sites": [["Y", "4g", 0.173, 0.673, 0], ["V", "2a", 0, 0, 0], ["Ru", "2c", 0, 0.5, 0.5], ["Ru", "8j", 0.0663, 0.2035, 0.5], ["Si", "4g", 0.3724, 0.8724, 0]], "relaxed_in": "r²SCAN", "before_relaxation": {"source": "a guess, made by putting other elements into a known structure and scaling its cell", "space_group": "P4/mbm", "cell": {"a": 9.929, "c": 3.214}, "sites": [["Y", "4g", 0.1724, 0.6724, 0], ["V", "2a", 0, 0, 0], ["Ru", "2c", 0, 0.5, 0.5], ["Ru", "8j", 0.0686, 0.2067, 0.5], ["Si", "4g", 0.3728, 0.8728, 0]]}}, "values": {"formation_energy_eV_per_atom": -0.636, "energy_above_hull_meV_per_atom": 8, "cohesive_energy_eV_per_atom": 6.01, "band_gap_eV": 0.0, "states_at_fermi_level_per_eV_per_atom": 0.32, "unenhanced_sommerfeld_coefficient_mJ_per_K2_per_mol_of_atoms": 0.74, "density_g_per_cm3": 8.4, "volume_Å3_per_atom": 15.62, "magnetic_order": "none", "dimensions_of_bonding": 3, "is_polar": false, "nearest_neighbours_Å": {"Ru–Si": 2.39, "V–Ru": 2.65, "Y–Si": 2.8}, "neighbours": {"Y": "3 Si (1 at 2.80 and 2 at 3.02 Å), 10 Ru (2 at 2.90, 4 at 3.05 and 4 at 3.11 Å) and 2 Y at 3.17 Å", "V": "8 Ru at 2.65 Å and 2 V at 3.17 Å", "Ru1": "4 Si at 2.39 Å, 4 Y at 2.90 Å and 6 Ru (4 at 3.02 and 2 at 3.17 Å)", "Ru2": "2 Si at 2.39 Å (83° apart), 2 V at 2.65 Å, 6 Ru at 3.01 to 3.23 Å and 4 Y (2 at 3.05 and 2 at 3.11 Å)", "Si": "6 Ru at 2.39 Å and 3 Y (1 at 2.80 and 2 at 3.02 Å)"}, "shortest_distances_of_other_pairs_Å": {"Si–Si": 3.17, "Y–V": 3.67, "V–Si": 3.91}, "lowest_mixture_of_other_formulas": [{"formula": "YRu2Si2", "space_group": "I4/mmm", "share_of_atoms": 0.5, "formation_energy_eV_per_atom": -0.97, "structure_is_from": "the Materials Project"}, {"formula": "YRu2", "space_group": "P6_3/mmc", "share_of_atoms": 0.3, "formation_energy_eV_per_atom": -0.314, "structure_is_from": "the Materials Project"}, {"formula": "V5Ru3", "space_group": "Cmmm", "share_of_atoms": 0.1, "formation_energy_eV_per_atom": -0.367, "structure_is_from": "Alexandria"}, {"formula": "V3Ru5", "space_group": "Pbam", "share_of_atoms": 0.1, "formation_energy_eV_per_atom": -0.29, "structure_is_by_analogy": true}], "energy_above_that_mixture_meV_per_atom": 8}, "notes_on_the_results": {"notes": ["The formation energy is relative to hcp Y (ferromagnetic in r²SCAN, unlike the real metal; the moments lower that metal by about 40 meV per Y atom), bcc V, hcp Ru and diamond Si.", "No lower state came from starting with parallel spins."]}, "run_times": {"relaxation_and_ground_state": ["The learned potential PET-OMat, first guess at the structure, which DFT may not use (20 atoms): 8 s on 4 vCPUs (Intel Xeon).", "r²SCAN single point, 4 runs (20 atoms): from 14 s (108 k-points, light settings) to 33 s (108 k-points, spin-polarised, light settings) on 4 vCPUs (Intel Xeon), summing to 1.7 min.", "r²SCAN single point (20 atoms, 288 k-points): 10 s on 16 vCPUs (Intel Xeon).", "r²SCAN relaxation (20 atoms, 126 k-points, 5 steps): 16 s on 16 vCPUs (Intel Xeon).", "r²SCAN single point with band energies (20 atoms, 144 k-points, bands at 102 k-points): 25 s on 16 vCPUs (Intel Xeon).", "Together these used 21 vCPU-minutes."]}}